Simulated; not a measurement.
{"material": "amorphous Dy₀.₉Si₀.₁O₁.₃₃N₀.₁₅ on 4H-SiC", "family": "amorphous insulators on GaN and silicon carbide", "design": {"channel": "4H-SiC", "host": "Dy", "guest": "Si", "share": 0.1, "nitrogen": 0.1}, "what": "one cell of amorphous Dy₀.₉Si₀.₁O₁.₃₃N₀.₁₅", "formula": "Dy36N6O53Si4", "method": "Quenched from the melt with the learned potential PET-MAD, which also gave the vibrations, and relaxed with its cell in r²SCAN (our DFT code). The gap with vibrations is from one snapshot, so its difference from the gap at rest is noisy. A gap is at Γ. It passes over one filled level for every 20 anions, and up to as many empty ones that are spread over fewer than ten atoms. The optical permittivity is from r²SCAN in VASP.", "check_against_measurements": {"summary": "Barriers for holes were compared with 18 photoemission values from three groups, mostly of simple oxides on GaN. A change of insulator within one group's values was 0.63 eV off, against 1.03 eV for predicting no change, but among the metal oxides alone it was hardly better than predicting no change. Barriers for electrons failed the same check (1.6 eV off, no better than no change), and oxynitrides, the interface's own dipole and the other properties are unchecked.", "properties": {"barrier for holes": {"bar": "missed, with an error in a change of 0.63 eV, where 0.5 was allowed and predicting no change gives 1.03", "least_change_taken_as_resolved": "0.65 eV"}}, "failed": {"barrier for electrons": "an error in a change of 1.63 eV, against a bar of 0.50 and 1.60 for predicting no change"}}, "known_limit": "Against 12 measured cases on GaN and SiC, ten of this method's conduction edges were within about 0.8 eV, as often high as low. MgO's was about 3 eV too low, and that of an oxide of Al and Ti 1.5 eV too high. So a change in the barrier for electrons between insulators was no better than predicting none. Where our DFT code holds a lanthanide's 4f shell in the core, it uses pslibrary's PAW files with an added f projector. That projector was set by agreement with VASP, so a repeat in VASP isn't wholly independent.", "caveats": ["The learned potential treated Dy as Y. DFT has Dy with its 4f shell in the core, so the edges leave out any 4f levels.", "By our own rule, a cell is partly crystallised if its cations' strongest Bragg peak is over half a perfect crystal's. Glassy ones have 0.15 to 0.4 of it, and some lie between.", "The hybrid's gaps of these glasses can miss those of real films by about 2 eV either way. Silica's is 9.9 eV against a measured 8.9 (Afanas'ev and Stesmans, 2000), and MgO's barriers on GaN are 2.3 eV for holes and 0.1 for electrons, against a measured 1.2 and 2.8 (Supardan and colleagues, 2019)."], "quench_ps": 13.8, "partly_crystallised": false, "density_g_cm3": 7.872, "optical_permittivity_zz": 3.983, "gap_ev": {"r2scan": 3.143, "hse06": 3.981, "dielectric_dependent_pbe0": 4.719, "dielectric_dependent_pbe0_with_vibrations": 4.66}, "cations": {"Dy": {"anions_around": 6.222, "median_bond_angstrom": 2.311}, "Si": {"anions_around": 4.0, "median_bond_angstrom": 1.648}}, "largest_force_left_ev_angstrom": 0.051, "structure_from_learned_potential": {"lattice_angstrom": [[11.364, 0.0, 0.0], [0.0, 11.364, 0.0], [0.0, 0.0, 11.364]], "sites_fractional": [["O", 0.7332, 0.2979, 0.3525], ["Dy", 0.694, 0.9013, 0.6575], ["Dy", 0.9971, 0.7401, 0.7225], ["O", 0.0895, 0.9022, 0.0742], ["O", 0.2726, 0.827, 0.7799], ["Si", 0.9544, 0.278, 0.1311], ["O", 0.5804, 0.4982, 0.3501], ["Dy", 0.2669, 0.991, 0.0587], ["Si", 0.8186, 0.7803, 0.9117], ["O", 0.3483, 0.6124, 0.2705], ["Dy", 0.7422, 0.7207, 0.1555], ["O", 0.9552, 0.5769, 0.6356], ["O", 0.8583, 0.4217, 0.8624], ["O", 0.3142, 0.5023, 0.0369], ["N", 0.9384, 0.1499, 0.0478], ["Dy", 0.2751, 0.3339, 0.9376], ["O", 0.5569, 0.7925, 0.251], ["O", 0.1902, 0.0524, 0.2287], ["Dy", 0.8388, 0.8767, 0.3978], ["O", 0.386, 0.2434, 0.7975], ["O", 0.0987, 0.6267, 0.8604], ["Dy", 0.676, 0.1994, 0.1827], ["O", 0.3346, 0.3805, 0.2663], ["O", 0.0966, 0.6618, 0.1181], ["Dy", 0.5128, 0.8351, 0.0578], ["O", 0.642, 0.078, 0.0402], ["O", 0.8112, 0.5516, 0.1095], ["N", 0.0538, 0.3784, 0.0701], ["Dy", 0.9782, 0.0468, 0.627], ["Dy", 0.5126, 0.1464, 0.92], ["Dy", 0.738, 0.2037, 0.7076], ["Dy", 0.327, 0.797, 0.2754], ["O", 0.4144, 0.973, 0.9088], ["O", 0.7777, 0.6797, 0.3426], ["O", 0.913, 0.8504, 0.5834], ["O", 0.774, 0.0654, 0.5719], ["O", 0.6555, 0.0497, 0.7919], ["Dy", 0.3311, 0.5005, 0.4441], ["O", 0.9897, 0.0173, 0.4124], ["O", 0.4561, 0.7514, 0.8843], ["O", 0.6986, 0.8322, 0.9717], ["Dy", 0.9849, 0.2748, 0.8836], ["Dy", 0.9935, 0.0309, 0.2033], ["O", 0.1776, 0.8026, 0.4025], ["Dy", 0.7972, 0.035, 0.9384], ["Dy", 0.3384, 0.1923, 0.2523], ["Dy", 0.474, 0.5023, 0.1719], ["O", 0.17, 0.0451, 0.6169], ["Dy", 0.5691, 0.3279, 0.4408], ["Dy", 0.1868, 0.0128, 0.4237], ["O", 0.9592, 0.8214, 0.2432], ["Dy", 0.8446, 0.1602, 0.4128], ["O", 0.612, 0.5228, 0.8074], ["O", 0.9338, 0.4775, 0.4024], ["Dy", 0.9603, 0.5563, 0.9846], ["Dy", 0.0361, 0.6466, 0.4501], ["O", 0.8303, 0.6595, 0.8367], ["N", 0.9071, 0.759, 0.0257], ["O", 0.1486, 0.6855, 0.6087], ["O", 0.4198, 0.3447, 0.559], ["Dy", 0.6856, 0.4471, 0.976], ["Dy", 0.7897, 0.4734, 0.2912], ["O", 0.3197, 0.7949, 0.0736], ["Dy", 0.5035, 0.6555, 0.7178], ["N", 0.7645, 0.0275, 0.2845], ["Dy", 0.5545, 0.9763, 0.3352], ["O", 0.5887, 0.6225, 0.0747], ["Dy", 0.299, 0.8032, 0.5695], ["Dy", 0.5952, 0.6877, 0.4337], ["Si", 0.4045, 0.8684, 0.8129], ["Dy", 0.2545, 0.2331, 0.635], ["Dy", 0.0694, 0.3396, 0.4287], ["Dy", 0.1879, 0.5002, 0.1858], ["N", 0.1472, 0.3212, 0.7944], ["O", 0.6521, 0.8736, 0.4722], ["O", 0.5687, 0.3464, 0.0937], ["O", 0.3765, 0.9287, 0.4236], ["Dy", 0.4999, 0.3816, 0.7314], ["O", 0.9865, 0.2342, 0.2689], ["O", 0.5212, 0.1751, 0.3215], ["Dy", 0.7778, 0.527, 0.693], ["O", 0.8953, 0.1327, 0.79], ["N", 0.4206, 0.6556, 0.5351], ["O", 0.3458, 0.525, 0.7836], ["O", 0.6281, 0.2861, 0.8503], ["Dy", 0.2768, 0.6635, 0.9339], ["O", 0.8589, 0.8821, 0.8174], ["O", 0.3331, 0.1809, 0.0439], ["O", 0.2315, 0.2009, 0.425], ["O", 0.6702, 0.3624, 0.6108], ["Si", 0.0202, 0.7849, 0.1166], ["O", 0.423, 0.9758, 0.1762], ["O", 0.4846, 0.8676, 0.6942], ["Dy", 0.1541, 0.5044, 0.7115], ["O", 0.6725, 0.6809, 0.6235], ["O", 0.1517, 0.5229, 0.37], ["O", 0.8183, 0.3314, 0.1363], ["O", 0.9675, 0.2282, 0.5515], ["O", 0.1943, 0.4045, 0.5592]]}, "structure_after_r2scan": {"lattice_angstrom": [[11.26, -0.109, 0.026], [-0.109, 11.35, -0.177], [0.026, -0.177, 11.382]], "sites_fractional": [["O", 0.7359, 0.298, 0.3501], ["Dy", 0.7005, 0.8967, 0.6544], ["Dy", 0.0031, 0.7439, 0.7247], ["O", 0.082, 0.9036, 0.0674], ["O", 0.274, 0.8274, 0.7809], ["Si", 0.9504, 0.2769, 0.1272], ["O", 0.5722, 0.4913, 0.3534], ["Dy", 0.2577, 0.9944, 0.0558], ["Si", 0.8243, 0.7784, 0.9152], ["O", 0.3565, 0.6122, 0.2731], ["Dy", 0.728, 0.7092, 0.1475], ["O", 0.9593, 0.5794, 0.6344], ["O", 0.8577, 0.4203, 0.8581], ["O", 0.3105, 0.5066, 0.0419], ["N", 0.9349, 0.1471, 0.0442], ["Dy", 0.2665, 0.3392, 0.939], ["O", 0.5532, 0.8054, 0.2323], ["O", 0.1856, 0.0489, 0.2299], ["Dy", 0.8384, 0.8757, 0.3935], ["O", 0.3819, 0.2489, 0.8039], ["O", 0.1032, 0.6336, 0.8611], ["Dy", 0.6754, 0.189, 0.1858], ["O", 0.321, 0.3771, 0.2635], ["O", 0.1026, 0.6666, 0.1191], ["Dy", 0.5208, 0.8821, 0.0538], ["O", 0.6315, 0.0622, 0.0383], ["O", 0.8188, 0.5451, 0.1089], ["N", 0.0493, 0.3794, 0.0673], ["Dy", 0.9794, 0.0489, 0.6221], ["Dy", 0.5006, 0.1661, 0.9407], ["Dy", 0.7352, 0.1985, 0.7084], ["Dy", 0.3302, 0.7946, 0.2685], ["O", 0.4111, 0.9855, 0.9071], ["O", 0.7692, 0.678, 0.3345], ["O", 0.9088, 0.8523, 0.5839], ["O", 0.7722, 0.0646, 0.5664], ["O", 0.662, 0.0423, 0.788], ["Dy", 0.3365, 0.4968, 0.4435], ["O", 0.9878, 0.0187, 0.4142], ["O", 0.4601, 0.7642, 0.8903], ["O", 0.6996, 0.8268, 0.9704], ["Dy", 0.9826, 0.2773, 0.881], ["Dy", 0.9879, 0.0326, 0.201], ["O", 0.1814, 0.7989, 0.4026], ["Dy", 0.795, 0.033, 0.932], ["Dy", 0.338, 0.1869, 0.253], ["Dy", 0.4671, 0.486, 0.1725], ["O", 0.1716, 0.0449, 0.6144], ["Dy", 0.5732, 0.3268, 0.4462], ["Dy", 0.1864, 0.0068, 0.4215], ["O", 0.967, 0.8253, 0.2477], ["Dy", 0.8446, 0.1628, 0.4149], ["O", 0.6166, 0.5231, 0.8107], ["O", 0.9383, 0.4789, 0.3943], ["Dy", 0.9619, 0.5564, 0.9801], ["Dy", 0.04, 0.6502, 0.4527], ["O", 0.8383, 0.6593, 0.8343], ["N", 0.9034, 0.7518, 0.0329], ["O", 0.1521, 0.69, 0.6091], ["O", 0.4203, 0.3413, 0.5633], ["Dy", 0.6871, 0.4354, 0.9792], ["Dy", 0.7905, 0.474, 0.2875], ["O", 0.3228, 0.8109, 0.075], ["Dy", 0.5065, 0.6567, 0.727], ["N", 0.7666, 0.0272, 0.2821], ["Dy", 0.5537, 0.977, 0.3402], ["O", 0.5959, 0.5848, 0.0759], ["Dy", 0.3062, 0.8032, 0.5702], ["Dy", 0.5945, 0.6824, 0.4406], ["Si", 0.4063, 0.8741, 0.8144], ["Dy", 0.2524, 0.2354, 0.6344], ["Dy", 0.0744, 0.3398, 0.4254], ["Dy", 0.1808, 0.5008, 0.1887], ["N", 0.1438, 0.3277, 0.7903], ["O", 0.6504, 0.8694, 0.4696], ["O", 0.5548, 0.3191, 0.0845], ["O", 0.3802, 0.9248, 0.422], ["Dy", 0.5001, 0.3821, 0.7351], ["O", 0.9832, 0.236, 0.2644], ["O", 0.5232, 0.1751, 0.328], ["Dy", 0.7807, 0.5236, 0.6947], ["O", 0.8946, 0.1325, 0.7859], ["N", 0.4225, 0.6506, 0.5442], ["O", 0.3502, 0.5293, 0.7907], ["O", 0.626, 0.2829, 0.8505], ["Dy", 0.2812, 0.669, 0.9416], ["O", 0.8698, 0.8807, 0.8254], ["O", 0.3164, 0.1868, 0.0437], ["O", 0.2326, 0.1975, 0.4252], ["O", 0.6728, 0.3593, 0.6144], ["Si", 0.0196, 0.7851, 0.1185], ["O", 0.4214, 0.0029, 0.1768], ["O", 0.4874, 0.8676, 0.6954], ["Dy", 0.1604, 0.5106, 0.7109], ["O", 0.6749, 0.6774, 0.6223], ["O", 0.1578, 0.5268, 0.3752], ["O", 0.8109, 0.3256, 0.1321], ["O", 0.9746, 0.2305, 0.5493], ["O", 0.1979, 0.4055, 0.558]]}, "run_times": ["r²SCAN and HSE06 on the channel's crystal in our DFT code (8 atoms): 8 s on 16 vCPUs (Intel Xeon).", "melt, quench and vibrations of the glass with PET-MAD, 6 runs (99 atoms): 1,351 to 1,722 s each on 4 vCPUs (AMD EPYC).", "r²SCAN relaxation of the glass in our DFT code, 6 runs (99 atoms): 320 to 994 s each on 16 vCPUs (Intel Xeon).", "levels of the glass in our DFT code, once with HSE06 and twice with dielectric-dependent PBE0, 6 runs (99 atoms): 494 to 2,097 s each on 16 vCPUs (Intel Xeon).", "melt and quench of the insulator on the channel with PET-MAD, 10 runs (276 atoms): 872 to 1,793 s each on 16 vCPUs (AMD EPYC, Intel Xeon).", "r²SCAN relaxation of the stack in our DFT code, 10 runs (372 atoms): 273 to 887 s each on 16 vCPUs (AMD EPYC, Intel Xeon)."]}